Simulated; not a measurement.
{"formula": "Ti6InGa", "space_group": "P-6m2", "property": "relaxed structure and formation energy", "method": {"name": "r²SCAN", "program": "dft", "known_error": "On alloys and other crystals with few anions or none in our tests, it missed measured formation enthalpies by 0.05 eV per atom and volumes by 1.5% on average. Its competing phases and elements may have used any of our builds. Put on one zero, their energies agreed within 0.13 meV per atom in nine of ten, but about one magnetic run in fifty ended in another state."}, "notes": ["A learned potential took the relaxation's first steps, and DFT finished it. No distortion of lower symmetry was looked for, except any that an order of spins or orbitals brings, so the crystal may be unstable against one.", "The hull is built from a list of measured and predicted phases of these elements, in the same method. Most of those were relaxed by a learned potential and then loosely by DFT, which in a few left the potential's cell as it was.", "In our tests the cohesive energies of 22 transition metals missed by 0.4 eV per atom on average, and a compound carries its elements' errors in proportion.", "The states at the Fermi level are averaged over about 0.1 eV.", "A label such as Ti1 counts that element's sites, in the structure's order.", "The formation energy is relative to ω-Ti (lower in r²SCAN than its usual form), tetragonal In and α-Ga."], "structure": {"cell": {"a": 5.799, "c": 4.728}, "sites": [["Ti", "3j", 0.4967, 0.5033, 0], ["Ti", "3k", 0.8326, 0.1674, 0.5], ["In", "1a", 0, 0, 0], ["Ga", "1d", "1/3", "2/3", 0.5]], "relaxed_in": "r²SCAN", "before_relaxation": {"source": "a calculated one from the Open Quantum Materials Database", "space_group": "P-6m2", "cell": {"a": 5.792, "c": 4.714}, "sites": [["Ti", "3j", 0.4974, 0.5026, 0], ["Ti", "3k", 0.8312, 0.1688, 0.5], ["In", "1a", 0, 0, 0], ["Ga", "1d", "1/3", "2/3", 0.5]]}}, "values": {"formation_energy_eV_per_atom": -0.248, "energy_above_hull_meV_per_atom": 24, "cohesive_energy_eV_per_atom": 4.42, "band_gap_eV": 0.0, "states_at_fermi_level_per_eV_per_atom": 0.45, "unenhanced_sommerfeld_coefficient_mJ_per_K2_per_mol_of_atoms": 1.07, "density_g_per_cm3": 5.69, "volume_Å3_per_atom": 17.21, "magnetic_order": "ferrimagnetic", "kind_of_order_is_decided_in_this_method": true, "net_moment_μB_per_formula_unit": 0.03, "dimensions_of_bonding": 3, "is_polar": false, "nearest_neighbours_Å": {"Ti–Ti": 2.84, "Ti–Ga": 2.88, "Ti–In": 2.9}, "neighbours": {"Ti1": "8 Ti (2 at 2.84, 4 at 2.90 and 2 at 2.96 Å), 2 Ga at 2.88 Å and 2 In at 2.90 Å [anticuboctahedron]", "Ti2": "8 Ti (2 at 2.89, 4 at 2.90 and 2 at 2.91 Å), 2 Ga at 2.90 Å and 2 In at 2.90 Å [anticuboctahedron]", "In": "12 Ti at 2.90 Å [anticuboctahedron]", "Ga": "12 Ti (6 at 2.88 and 6 at 2.90 Å) [anticuboctahedron]"}, "lowest_mixture_of_other_formulas": [{"formula": "Ti3Ga", "space_group": "P6_3/mmc", "share_of_atoms": 0.5, "formation_energy_eV_per_atom": -0.346, "structure_is_from": "the Materials Project"}, {"formula": "Ti3In", "space_group": "I4/mmm", "share_of_atoms": 0.5, "formation_energy_eV_per_atom": -0.197, "structure_is_from": "the Materials Project"}], "energy_above_that_mixture_meV_per_atom": 24}, "notes_on_the_results": {"notes": ["Another structure of this formula, one from OQMD in space group Pm-3, lies 5 meV per atom above the crystal, which counts as a tie, and has nearly the same volume.", "Its opposed Ti moments are equal, as in an antiferromagnet, and it counts as ferrimagnetic only because no symmetry relates their sites. Only some starts reach its moments, and DFT often gives such a metal moments that the real one lacks, so this one's may not be real."]}, "run_times": {"relaxation_and_ground_state": ["The learned potential PET-MAD, first guess at the structure, which DFT may not use (8 atoms): 10 s on 4 vCPUs (AMD EPYC).", "r²SCAN single point, 3 runs (8 atoms, spin-polarised): from 24 s (80 k-points) to 99 s (441 k-points, light settings) on 4 vCPUs (AMD EPYC), summing to 2.5 min.", "r²SCAN relaxation, 2 runs (8 atoms, 392 k-points): 20 s (5 steps) and 21 s (6 steps) on 4 vCPUs (AMD EPYC).", "r²SCAN relaxation (8 atoms, 392 k-points, spin-polarised, 5 steps): 20 s on 16 vCPUs (AMD EPYC).", "r²SCAN single point, 9 runs (8 atoms): from 7 s (441 k-points, light settings) to 88 s (441 k-points, spin-polarised, light settings) on 4 vCPUs (AMD EPYC), summing to 3.8 min.", "r²SCAN single point, 4 runs (16 atoms, spin-polarised, light settings): from 22 s (245 k-points) to 89 s (240 k-points) on 16 vCPUs (AMD EPYC), summing to 3.4 min.", "r²SCAN single point with band energies (8 atoms, 891 k-points, bands at 152 k-points, spin-polarised): 25 s on 16 vCPUs (AMD EPYC).", "Together these used 94 vCPU-minutes."]}}